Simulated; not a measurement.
{"series": "TaF2* + H* → TaF* + HF*, on the clean faces of conductors", "what_changes": "the face", "about": "These values are gathered from the members' own records, and the series may have further members that aren't given here. A pair of members is compared in the methods that have both. The methods disagree on it if two put it in opposite orders, each by more than any stated margin, and it's otherwise too close to tell if one is within that margin. Signs are counted likewise. A percentage is null where the mean size is within the margin. Agreement between methods doesn't show that they're right.", "quantities": [{"quantity": "the reaction's energy, in eV", "methods_and_checks": ["Plane-wave PAW DFT. rev-vdW-DF2 made the structures and vibrations, from starts that learned potentials proposed, and r²SCAN+rVV10, optB88-vdW and RPBE are single points on those structures. optB88-vdW is close kin to rev-vdW-DF2, so their agreement shows little, and RPBE has no dispersion, so it binds large fragments too weakly. A star marks what is adsorbed. Each fragment is alone in its cell on a clean face, where a film that grows is crowded and rough. Energies are electronic, with no zero-point energy unless they say so. Against 9 binding energies of H, O and small molecules on Ru, Rh and Ir, derived from measurements, the mean absolute error was 0.33 eV (29% of the mean size) in rev-vdW-DF2, 0.49 (43%) in r²SCAN+rVV10, 0.33 (29%) in optB88-vdW and 0.29 (25%) in RPBE. In rev-vdW-DF2, all of them were too strong. RPBE's error is mostly that of NH₃ and two alkanes, which it binds too weakly or not at all. In rev-vdW-DF2, 7 differences between them of over 0.2 eV (0.61 on average) were 25% off, and 100% had the right sign. So rev-vdW-DF2 missed our pass mark (0.2 eV and 25%, with differences under 50% off and 85% right in sign). Trends between faces are barely tested. No measured case had a halogen, a precursor or a large ligand, or was on Mo or a compound. In all 26 whole reactions that were checked against tabulated enthalpies (of metal halides, carbonyls and RuO₄), all four methods put the way from the gaseous precursor to the film too far uphill, by a mean 1.6 to 1.9 eV a molecule (47% to 57% of the mean size). Their spread doesn't show this error, and how it's shared among the steps is unknown."], "members": [{"member": "Al₃Ta(110)", "rev-vdW-DF2": 1.55, "r²SCAN+rVV10": 1.63, "optB88-vdW": 1.62, "RPBE": 1.3}, {"member": "TaSi₂(10-12)", "rev-vdW-DF2": 1.23, "r²SCAN+rVV10": 1.38, "optB88-vdW": 1.27, "RPBE": 0.99}], "agreement": {"margin": 0.05, "all methods but RPBE": {"on_each_member's_sign": {"agree": 2, "disagree": 0}, "on_each_pair's_order": {"agree": 1, "disagree": 0}}, "all methods": {"on_each_member's_sign": {"agree": 2, "disagree": 0}, "on_each_pair's_order": {"agree": 1, "disagree": 0}}, "r²SCAN+rVV10 against rev-vdW-DF2": {"on_each_member's_sign": {"agree": 2, "disagree": 0}, "on_each_pair's_order": {"agree": 1, "disagree": 0}, "mean_difference": 0.115, "mean_absolute_difference_as_percent_of_the_mean_size": 8.3, "mean_absolute_difference_in_changes_between_members_as_percent_of_their_mean_size": 21.9}, "optB88-vdW against rev-vdW-DF2": {"on_each_member's_sign": {"agree": 2, "disagree": 0}, "on_each_pair's_order": {"agree": 1, "disagree": 0}, "mean_difference": 0.055, "mean_absolute_difference_as_percent_of_the_mean_size": 4.0, "mean_absolute_difference_in_changes_between_members_as_percent_of_their_mean_size": 9.4}, "RPBE against rev-vdW-DF2": {"on_each_member's_sign": {"agree": 2, "disagree": 0}, "on_each_pair's_order": {"agree": 1, "disagree": 0}, "mean_difference": -0.245, "mean_absolute_difference_as_percent_of_the_mean_size": 17.6, "mean_absolute_difference_in_changes_between_members_as_percent_of_their_mean_size": 3.1}}}, {"quantity": "the barrier, as the rise from the reactants to the highest of them, the top and the products, in eV", "methods_and_checks": ["Plane-wave PAW DFT. rev-vdW-DF2 made the structures and vibrations, from starts that learned potentials proposed, and r²SCAN+rVV10, optB88-vdW and RPBE are single points on those structures. optB88-vdW is close kin to rev-vdW-DF2, so their agreement shows little, and RPBE has no dispersion, so it binds large fragments too weakly. A star marks what is adsorbed. Each fragment is alone in its cell on a clean face, where a film that grows is crowded and rough. Energies are electronic, with no zero-point energy unless they say so. Against 15 barriers of small molecules on Ru, Rh, Ir and NiAl, derived from measurements (three are those of functionals that match molecular beams, one of them RPBE), the mean absolute error was 0.41 eV (46% of the mean size) in rev-vdW-DF2, 0.50 (55%) in r²SCAN+rVV10, 0.35 (39%) in optB88-vdW and 0.16 (18%) in RPBE. On average rev-vdW-DF2 put the 7 from the gas 0.56 eV (77%) too low, the 5 splittings on the surface 0.29 eV (31%) too low and the 3 recombinations 0.28 eV (22%) too high. In rev-vdW-DF2, 29 differences between them of over 0.2 eV (0.87 on average) were 58% off, and 86% had the right sign. So rev-vdW-DF2 missed our pass mark (0.2 eV and 25%, with differences under 50% off and 85% right in sign). RPBE met it. Trends between faces are barely tested. No measured case had a halogen, a precursor or a large ligand, or was on Mo or a silicide. In all 26 whole reactions that were checked against tabulated enthalpies (of metal halides, carbonyls and RuO₄), all four methods put the way from the gaseous precursor to the film too far uphill, by a mean 1.6 to 1.9 eV a molecule (47% to 57% of the mean size). Their spread doesn't show this error, and how it's shared among the steps is unknown."], "members": [{"member": "Al₃Ta(110)", "rev-vdW-DF2": 1.82, "r²SCAN+rVV10": 1.9, "optB88-vdW": 1.93, "RPBE": 1.93}, {"member": "TaSi₂(10-12)", "r²SCAN+rVV10": 1.63, "optB88-vdW": 1.57, "RPBE": 1.48}, {"member": "ε-TaN(10-11)", "note": "On the lowest proposed path DFT couldn't converge this step's saddle, so the barrier is only an estimate, which may be too high or too low. No minimum was found for HF on this face, so the barrier leaves out the products. With HF as a gas they lie 3.19 eV above the reactants in rev-vdW-DF2, and 0.38 eV above this top, so freeing it takes at least that much more.", "rev-vdW-DF2": 2.81, "r²SCAN+rVV10": 3.04, "optB88-vdW": 2.85, "RPBE": 2.52}]}]}